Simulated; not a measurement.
{"formula": "MnB4", "space_group": "Pnnm", "property": "lattice thermal conductivity", "of": {"temperature_K": 600}, "method": {"name": "the phonons' Boltzmann equation with three-phonon, four-phonon and isotope scattering but none by electrons or spins, and wave-like tunnelling between branches, on forces from r²SCAN", "program": "The DFT code, phono3py 4.13 and FourPhonon 1.3, with our own scripts for the force constants", "known_error": "In our test on six metals, against the lattice's part in published calculations that have the electrons' scattering, three came within 15% and three were about 2 to 4 times too high, and four carbides and nitrides that we checked for their high values were 4 to 9 times too high."}, "notes": ["The conductivity is a mean over directions, for the perfect lattice as it is at 0 K, whether or not that survives to this temperature.", "The force constants were fitted to the forces in 128 randomly displaced supercells, without the long-range forces of Born charges, which need a gap.", "The forces are those of its antiferromagnetic order at 0 K. Heat that the spins carry is left out, and so is their scattering of phonons.", "In r²SCAN the crystal has no gap, or one of under 0.1 eV. Heat that electrons carry, which is most of a good metal's, is left out, and so is their scattering of phonons. In our test, InAs, InSb and black phosphorus, whose calculated gaps are under 0.1 eV, came within 13% of their measured conductivities. Cu, TiC and θ-TaN came within 15% of the lattice's part in published calculations that have that scattering, but W was 4 times as high. Al was about 2 to 3.5 times as high as published even without it.", "The strongest bonds set the cubic forces' share, which says little of a loosely held atom.", "The carriers' medians are weighted by the heat that each mode carries, and that of the free path needn't be the product of the other two. These medians follow whichever modes still carry the heat, so more scattering can raise them.", "Branches are counted from the lowest at each wavevector.", "The phonons' mesh has 945 wavevectors, and a listed mode's share of the heat is that of all its equivalent wavevectors together. The modes nearest Γ also stand for the longer waves that the mesh misses, so their shares, and those of the lowest frequencies, depend on the mesh.", "Tunnelling between branches is in the conductivity, and is left out of the shares of the heat and of the medians. Tunnelling isn't calculated again for any figure in grains, with one isotope or without four-phonon scattering.", "The grains' walls are taken to scatter every phonon.", "The heat capacity and the diffusivity too are the vibrations' alone.", "The supercells' electrons are smeared by 0.2 eV, which weakens any anomaly that comes from the Fermi surface.", "Wavevectors q are in the reciprocal axes of the conventional cell.", "The remaining notes are on the crystal's structure and ground state.", "r²SCAN can give a metal moments that are too large, or that the real one lacks, and can choose the wrong order."], "structure": {"cell": {"a": 4.594, "b": 5.336, "c": 2.938}, "sites": [["Mn", "2a", 0, 0, 0], ["B", "4g", 0.1665, 0.3691, 0], ["B", "4g", 0.2345, 0.6835, 0]], "relaxed_in": "r²SCAN", "starting_structure": "a calculated one from the Materials Project"}, "values": {"conductivity_W_per_m_K": 27, "conductivity_by_axis_W_per_m_K": {"a": 22, "b": 32, "c": 26}, "isotopically_pure_conductivity_W_per_m_K": 28, "conductivity_in_100_nm_grains_W_per_m_K": 18, "lattice_thermal_diffusivity_mm2_per_s": 5.5, "isochoric_heat_capacity_MJ_per_m3_K": 4.85, "heat_carriers": {"median_free_path_nm": 36, "median_speed_km_per_s": 6.6, "median_lifetime_ps": 5.7, "percent_of_heat_capacity_that_carries_half_the_heat": 0.98}, "frequency_below_which_heat_is_carried_cm-1": {"50%": 176, "90%": 407}, "percent_of_heat_by_frequency_cm-1": {"0 to 100": 21, "100 to 200": 38, "200 to 300": 23, "300 to 400": 8, "400 to 500": 4, "500 to 600": 4, "over 600": 2}, "percent_of_heat_by_branch": {"1": 26, "2": 25, "3": 28, "4": 3, "5": 4, "6": 2, "7 to 30": 11}, "modes_that_carry_the_most_heat": [{"branch": 3, "at": "q = (0, 1/7, 0)", "equivalent_wavevectors": 2, "frequency_cm-1": 124, "speed_km_per_s": 14, "lifetime_ps": 19, "percent_of_heat": 3.3}, {"branch": 3, "at": "q = (0, 0, 1/15)", "equivalent_wavevectors": 2, "frequency_cm-1": 79, "speed_km_per_s": 10, "lifetime_ps": 42, "percent_of_heat": 3.2}, {"branch": 3, "at": "q = (0, 1/7, 1/15)", "equivalent_wavevectors": 4, "frequency_cm-1": 144, "speed_km_per_s": 12, "lifetime_ps": 11, "percent_of_heat": 2.5}, {"branch": 3, "at": "q = (1/9, 1/7, 0)", "equivalent_wavevectors": 4, "frequency_cm-1": 145, "speed_km_per_s": 12, "lifetime_ps": 10, "percent_of_heat": 2.2}, {"branch": 3, "at": "q = (1/9, 1/7, 1/15)", "equivalent_wavevectors": 8, "frequency_cm-1": 163, "speed_km_per_s": 11, "lifetime_ps": 6.8, "percent_of_heat": 2.2}, {"branch": 1, "at": "q = (1/9, 0, 1/15)", "equivalent_wavevectors": 4, "frequency_cm-1": 74, "speed_km_per_s": 6.5, "lifetime_ps": 35, "percent_of_heat": 2.1}, {"branch": 2, "at": "q = (0, 1/7, 1/15)", "equivalent_wavevectors": 4, "frequency_cm-1": 90, "speed_km_per_s": 7.4, "lifetime_ps": 25, "percent_of_heat": 2.0}, {"branch": 3, "at": "q = (1/9, 0, 0)", "equivalent_wavevectors": 2, "frequency_cm-1": 87, "speed_km_per_s": 11, "lifetime_ps": 21, "percent_of_heat": 2.0}], "heat_capacity_weighted_anharmonic_linewidth_percent_of_frequency": 0.93, "cubic_forces_at_classical_thermal_displacements_percent_of_harmonic": 19, "four_phonon_percent_of_heat_carrying_phonons_scattering": 8, "tunnelling_percent_of_conductivity": 1}, "ground_state": {"method": "r²SCAN", "program": "dft", "energy_above_hull_meV_per_atom": 0, "magnetic_order": "antiferromagnetic"}, "notes_on_the_results": {"notes": ["The conductivity would be 10% higher without four-phonon scattering, and unchanged in the relaxation-time approximation.", "Our own correction for the longest sound waves, which phono3py's mesh samples poorly, gives 13% of the conductivity.", "A separate calculation of its harmonic spectrum, by frozen waves, found no imaginary mode at its own wavevectors."]}, "run_times": {"this_property": ["Drawing of randomly displaced supercells: 1 s on 4 vCPUs (Intel Xeon).", "r²SCAN single point, 132 runs (spin-polarised): from 22 s (30 atoms, 80 k-points) to 3.7 min (50 atoms, 72 k-points) on 16 vCPUs, summing to 3.0 h.", "phono3py and FourPhonon, phonon Boltzmann transport with three-phonon scattering and randomly sampled four-phonon processes, after a fit of force constants to given forces (10 atoms, 945 three-phonon q-points): 3.0 min on 16 vCPUs (Intel Xeon).", "Together these used 49 vCPU-hours."]}}